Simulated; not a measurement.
{"formula": "BaMg2(PO4)2", "space_group": "R-3", "property": "Seebeck coefficient against doping and temperature", "of": {"carriers": "holes"}, "method": {"name": "Boltzmann equation at a constant relaxation time, on HSE06's bands with spin–orbit coupling, as our own script fitted them to its levels and r²SCAN's", "program": "The DFT code and BoltzTraP2 26.3.1", "known_error": "In our only tests with gaps over 1 eV in r²SCAN, on three oxides and TiCoSb, whose gaps reach 2.2 eV, it fell short of all 14 measured coefficients, typically by a third."}, "notes": ["BoltzTraP2 interpolated the bands from 114 k-points that symmetry leaves distinct, and misses further points near the edges by about 1 meV.", "Each mass is that of one parabolic band with as many holes and the same conductivity or Seebeck coefficient.", "The values without an axis are for grains of all orientations side by side.", "While one sign of carrier conducts, the coefficient depends on how the relaxation time changes with energy, and not on its length. The second set of values has scattering in proportion to the density of states, which in doped crystals missed measurements by more, nearly always falling short, and sometimes had the wrong sign.", "Doping only moves the Fermi level in the static crystal's bands, which is crude at 10²¹ per cm³. Phonon drag and polarons are left out, and whether the crystal can be so doped or so heated isn't calculated.", "The remaining notes are on the crystal's structure and ground state.", "The gap in r²SCAN is typically 20 to 30% too narrow, by our tests."], "caution": "Some of these results are doubtful; see the notes after them.", "structure": {"cell": {"a": 4.85, "c": 23.14}, "sites": [["Ba", "3a", 0, 0, 0], ["Mg", "6c", 0, 0, 0.1704], ["P", "6c", 0, 0, 0.4267], ["O", "6c", 0, 0, 0.3613], ["O", "18f", 0.0117, 0.3087, 0.551]], "relaxed_in": "r²SCAN", "starting_structure": "a calculated one from the Open Quantum Materials Database"}, "values": {"net_doping_per_cm3": [1e+18, 1e+19, 1e+20, 1e+21], "seebeck_coefficient_microvolt_per_K": {"300 K": [700, 503, 311, 146], "600 K": [800, 602, 404, 212], "900 K": [840, 641, 443, 246]}, "seebeck_coefficient_with_scattering_by_density_of_states_microvolt_per_K": {"300 K": [588, 391, 205, 75], "600 K": [716, 518, 322, 143], "900 K": [779, 581, 383, 192]}, "seebeck_coefficient_by_axis_microvolt_per_K": {"a": {"300 K": [708, 510, 319, 153], "600 K": [803, 605, 407, 214], "900 K": [838, 640, 442, 244]}, "c": {"300 K": [679, 482, 289, 123], "600 K": [788, 590, 393, 207], "900 K": [845, 647, 449, 256]}}, "conductivity_over_relaxation_time_1e18_per_ohm_m_s": {"300 K": [0.0074, 0.074, 0.73, 6.6], "600 K": [0.0056, 0.056, 0.55, 5.2], "900 K": [0.0042, 0.042, 0.42, 3.9]}, "conductivity_over_relaxation_time_by_axis_1e18_per_ohm_m_s": {"a": {"300 K": [0.0083, 0.083, 0.82, 7.8], "600 K": [0.0066, 0.066, 0.65, 6.2], "900 K": [0.005, 0.05, 0.49, 4.7]}, "c": {"300 K": [0.0056, 0.056, 0.54, 4.3], "600 K": [0.0036, 0.036, 0.35, 3.1], "900 K": [0.0027, 0.026, 0.26, 2.5]}}, "fermi_level_below_the_valence_band_top_eV": {"300 K": [-0.14, -0.08, -0.01, 0.07], "600 K": [-0.35, -0.23, -0.11, 0.02], "900 K": [-0.59, -0.41, -0.23, -0.04]}, "conductivity_mass_in_electron_masses": {"300 K": [3.8, 3.8, 3.9, 4.3], "600 K": [5.0, 5.0, 5.1, 5.5], "900 K": [6.7, 6.7, 6.8, 7.1]}, "seebeck_mass_in_electron_masses": {"300 K": [5.0, 5.0, 5.2, 5.9], "600 K": [5.4, 5.4, 5.4, 5.3], "900 K": [4.9, 4.9, 4.9, 4.7]}, "highest_power_factor_over_relaxation_time_1e10_W_per_m_K2_s": {"300 K": 14, "600 K": 23, "900 K": 24}, "doping_at_that_power_factor_per_cm3": {"300 K": 1e+21, "600 K": 1e+21, "900 K": 1e+21}, "seebeck_coefficient_at_that_power_factor_microvolt_per_K": {"300 K": 146, "600 K": 212, "900 K": 246}, "gap_of_these_bands_eV": 7.45}, "ground_state": {"method": "r²SCAN", "program": "dft", "energy_above_hull_meV_per_atom": 0, "magnetic_order": "none"}, "notes_on_the_results": {"notes": ["The bands are r²SCAN's, corrected by a fit to HSE06's own levels at 44 k-points. Near the edges the fit misses a point that is left out of it by about 1 meV, on average.", "The bands have a gap of 7.45 eV, against a gap of 6.39 eV in r²SCAN with spin–orbit coupling.", "Within 0.3 eV of their top, the valence bands have maxima at Γ (one valley) and at Γ (one valley, 0.05 eV lower).", "The highest power factor is sought among the dopings of 10¹⁷ to 10²¹ per cm³ that give the coefficient the carriers' own sign, and leave the Fermi level within 0.5 eV of the gap. At 300, 600 and 900 K it is still rising at one of those limits."]}, "run_times": {"this_property": ["r²SCAN+SOC single point with band energies, 4 runs (13 atoms, 64 k-points): from 8 s (bands at 8 k-points) to 18 s (bands at 64 k-points) on 16 vCPUs (AMD EPYC), summing to 51 s.", "Gaussian-process model of a hybrid's correction to the bands, 3 runs: 1 s each on 4 vCPUs, summing to 3 s.", "HSE06+SOC single point with band energies, 2 runs (13 atoms, 32 k-points, light settings): 96 s (bands at 20 k-points) and 96 s (bands at 16 k-points) on 16 vCPUs (AMD EPYC).", "BoltzTraP2, band interpolation and Boltzmann transport (13 atoms, 7 bands, 114 irreducible k-points): 5 s on 4 vCPUs (Intel Xeon).", "BoltzTraP2, band interpolation and search for valleys (13 atoms, 7 bands, 114 irreducible k-points): 3 s on 4 vCPUs (AMD EPYC).", "Together these used 66 vCPU-minutes."]}}